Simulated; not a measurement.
{"formula": "Ti5Ir6Cu", "space_group": "Immm", "property": "relaxed structure and formation energy", "method": {"name": "r²SCAN", "program": "dft", "known_error": "On alloys and other crystals with few anions or none in our tests, it missed measured formation enthalpies by 0.05 eV per atom and volumes by 1.5% on average. Its competing phases and elements may have used any of our builds. Put on one zero, their energies agreed within 0.13 meV per atom in nine of ten, but about one magnetic run in fifty ended in another state."}, "notes": ["A learned potential took the relaxation's first steps, and DFT finished it. No distortion of lower symmetry was looked for, except any that an order of spins or orbitals brings, so the crystal may be unstable against one.", "The values with spin–orbit coupling rest on a further run, with no atom moved. All the others leave it out.", "The hull is built from a list of measured and predicted phases of these elements, in the same method. Most of those were relaxed by a learned potential and then loosely by DFT, which in a few left the potential's cell as it was.", "In our tests the cohesive energies of 22 transition metals missed by 0.4 eV per atom on average, and a compound carries its elements' errors in proportion.", "The states at the Fermi level are averaged over about 0.1 eV.", "A label such as Ti1 counts that element's sites, in the structure's order.", "The formation energy is relative to ω-Ti (lower in r²SCAN than its usual form), fcc Ir and fcc Cu.", "Our list of phases has no other structure of this formula, so none was compared."], "values": {"formation_energy_eV_per_atom": -0.842, "energy_above_hull_meV_per_atom": 19, "cohesive_energy_eV_per_atom": 6.68, "band_gap_eV": 0.0, "states_at_fermi_level_per_eV_per_atom": 0.57, "unenhanced_sommerfeld_coefficient_mJ_per_K2_per_mol_of_atoms": 1.33, "density_g_per_cm3": 13.82, "volume_Å3_per_atom": 14.58, "magnetic_order": "none", "formation_energy_with_spin_orbit_eV_per_atom": -0.833, "band_gap_with_spin_orbit_eV": 0.0, "states_at_fermi_level_with_spin_orbit_per_eV_per_atom": 0.57, "dimensions_of_bonding": 3, "is_polar": false, "nearest_neighbours_Å": {"Ti–Ir": 2.6, "Ir–Cu": 2.74}, "neighbours": {"Ti1": "8 Ir (4 at 2.60 and 4 at 2.65 Å) and 4 Ti at 3.01 Å", "Ti2": "8 Ir (2 at 2.60, 4 at 2.74 and 2 at 2.80 Å), 2 Cu at 2.76 Å and 2 Ti at 2.99 Å", "Ti3": "8 Ir (2 at 2.62, 4 at 2.64 and 2 at 2.69 Å) and 4 Ti (2 at 2.99 and 2 at 3.01 Å)", "Ir1": "6 Ti (4 at 2.60 and 2 at 2.69 Å), 2 Cu at 2.77 Å and 4 Ir at 2.94 Å", "Ir2": "7 Ti at 2.62 to 2.80 Å, 1 Cu at 2.74 Å and 4 Ir (2 at 2.89 and 2 at 2.94 Å)", "Cu": "8 Ir (4 at 2.74 and 4 at 2.77 Å) and 4 Ti at 2.76 Å [cuboctahedron]"}, "lowest_mixture_of_other_formulas": [{"formula": "Ti3Ir4", "space_group": "P-1", "share_of_atoms": 0.583, "formation_energy_eV_per_atom": -0.93, "structure_is_by_analogy": true}, {"formula": "TiIr", "space_group": "Cmmm", "share_of_atoms": 0.333, "formation_energy_eV_per_atom": -0.957, "structure_is_from": "OQMD"}, {"formula": "Cu", "share_of_atoms": 0.083}], "energy_above_that_mixture_meV_per_atom": 19}, "structure": {"cell": {"a": 4.135, "b": 6.846, "c": 12.363}, "sites": [["Ti", "2a", 0, 0, 0], ["Ti", "4i", 0, 0, 0.3521], ["Ti", "4j", 0.5, 0, 0.1769], ["Ir", "4h", 0, 0.2701, 0.5], ["Ir", "8l", 0, 0.2391, 0.1685], ["Cu", "2d", 0.5, 0, 0.5]], "relaxed_in": "r²SCAN", "before_relaxation": {"source": "a calculated one from the Alexandria database", "space_group": "Immm", "cell": {"a": 4.164, "b": 6.895, "c": 12.42}, "sites": [["Ti", "2a", 0, 0, 0], ["Ti", "4i", 0, 0, 0.3506], ["Ti", "4j", 0.5, 0, 0.176], ["Ir", "4h", 0, 0.2686, 0.5], ["Ir", "8l", 0, 0.2402, 0.1684], ["Cu", "2d", 0.5, 0, 0.5]]}}, "notes_on_the_results": {"notes": ["No lower state came from starting with parallel or opposed spins."]}, "run_times": {"relaxation_and_ground_state": ["The learned potential PET-MAD, first guess at the structure, which DFT may not use (12 atoms): 12 s on 4 vCPUs (AMD EPYC).", "r²SCAN single point, 11 runs (12 atoms): from 24 s (48 k-points, spin-polarised) to 63 s (192 k-points, spin-polarised, light settings) on 4 vCPUs (Intel Xeon), summing to 8.2 min.", "r²SCAN relaxation, 2 runs (12 atoms): 17 s (243 k-points, 6 steps) and 17 s (480 k-points, 5 steps) on 16 vCPUs (Intel Xeon).", "r²SCAN single point with band energies (12 atoms, 240 k-points, bands at 192 k-points): 23 s on 16 vCPUs (Intel Xeon).", "r²SCAN single point with density of states (12 atoms, 135 k-points, 1,080-point k-mesh for the density of states): 15 s on 16 vCPUs (Intel Xeon).", "r²SCAN+SOC single point with density of states (12 atoms, 135 k-points, 1,080-point k-mesh for the density of states): 66 s on 16 vCPUs (Intel Xeon).", "Together these used 70 vCPU-minutes."]}}